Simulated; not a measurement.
{"formula": "CeO2", "space_group": "Fm-3m", "property": "the elastic constants, and the bulk, shear and Young's moduli", "method": {"name": "small strains, starting from the crystal as relaxed in r²SCAN+D3", "program": "our DFT code", "run_in": "r²SCAN+D3", "as_run": ["Our DFT code strained the relaxed crystal, in r²SCAN+D3."], "in_general": "The cell is strained slightly along each independent direction, its atoms are relaxed, and the elastic constants are read from the stresses, in the ground state's own method and magnetic order. The moduli are Hill's means for a dense polycrystal at 0 K. They say how a perfect crystal gives at first, and nothing of when it yields or breaks. Our DFT code, VASP or ABINIT gives the forces and stresses, and our own scripts fit the constants to them. Outside our DFT code they also relax the atoms, and they correct VASP's stress for its cutoff."}, "notes": ["Our DFT code strained the relaxed crystal, in r²SCAN+D3."], "structure": {"cell": {"a": 5.424}, "sites": [["Ce", "4a", 0, 0, 0], ["O", "8c", 0.25, 0.25, 0.25]], "relaxed_in": "r²SCAN+D3", "starting_structure": "a measured one from the Crystallography Open Database"}, "values": {"bulk_modulus_in_GPa": 195, "shear_modulus_in_GPa": 80, "Young's_modulus_in_GPa": 212}, "notes_on_the_results": {"notes": ["Elastic constants in GPa (atoms relaxed under strains of about 1%): C₁₁ = 369, C₁₂ = 108, C₄₄ = 57.7.", "A polycrystal, by Hill's mean: bulk modulus 195 GPa, shear modulus 80.4 GPa, Young's modulus 212 GPa, Poisson's ratio 0.32."]}, "run_times": {"this_calculation": ["Our DFT code, r²SCAN+D3 relaxation in a fixed cell for the elastic constants, 2 runs (3 atoms, 432 k-points, 3 steps): 11 to 19 s each on 4 vCPUs (Intel Xeon)."]}}